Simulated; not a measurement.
{"formula": "RbPuGeS4", "space_group": "P-1", "property": "magnetic ordering temperature, exchange couplings and magnons", "method": {"name": "r²SCAN linear response, with a classical Monte Carlo", "program": "The DFT code and UppASD 6.0.2", "known_error": "Our tests had too few crystals with such spins to give its error."}, "notes": ["These values belong to the calculated collinear order, which may well not be the real one, and another order would have others.", "The spins are turned slightly, with all the electrons free to relax, and the energy is mapped on E = −Σ J e·e over pairs of unit vectors, so a positive J favours parallel spins.", "The response is on a k-mesh of 40 points, with 292 empty bands and a smearing of 0.05 eV.", "The Curie–Weiss temperature is much rougher than an ordering temperature, and can have the wrong sign where couplings compete.", "With the same couplings, quantum spins S would have mean-field and Curie–Weiss temperatures (S + 1)/S times as large as these classical ones.", "The remaining notes are on the crystal's structure and ground state.", "A partly filled 5f shell has several states in r²SCAN, and a calculation can end in one that is up to 0.1 eV per atom above the lowest, with another gap and another ranking of the magnetic orders. An order of the 5f electrons can distort a crystal far more here than it really does: in our tests it strained a cubic one by 3.5%.", "r²SCAN puts the filled 5f levels of plutonium too high and the empty ones too low, so the real gap may be much wider than r²SCAN's.", "With spin–orbit coupling a gap in r²SCAN+rVV10 is usually too narrow, so it needn't be nearer the real one than the gap without.", "r²SCAN+rVV10 can choose the wrong magnetic order, or give one to a crystal that really has none."], "caution": "Some of these results are doubtful; see the notes after them.", "structure": {"cell": {"a": 6.583, "b": 6.702, "c": 8.9, "alpha": 89.36, "beta": 71.72, "gamma": 84.15}, "sites": [["Rb", "2i", 0.2376, 0.2517, 0.0602], ["Pu", "2i", 0.2669, 0.2901, 0.5507], ["Ge", "2i", 0.2803, 0.7504, 0.3235], ["S", "2i", 0.0759, 0.7676, 0.171], ["S", "2i", 0.0787, 0.7237, 0.5737], ["S", "2i", 0.4783, 0.5165, 0.7241], ["S", "2i", 0.488, 0.995, 0.3]], "relaxed_in": "r²SCAN+rVV10", "starting_structure": "a calculated one from the Alexandria database"}, "values": {"curie_temperature_K": null}, "ground_state": {"method": "r²SCAN+rVV10", "program": "dft", "energy_above_hull_meV_per_atom": 0, "magnetic_order": "ferromagnetic", "kind_of_order_is_decided_in_this_method": false}, "notes_on_the_results": {"notes": ["Because of the f moments of Pu, none of the figures below is given as a value.", "In this calculation it is an insulator. Its spins are Pu 5.01 μB, with what they induce around them. Spin–orbit coupling is left out, and the functional describes the f moments of Pu badly, so what follows may be far from the truth.", "The chief couplings in meV, each with the first atom's number of such neighbours: Pu–Pu +3.45 (1 at 4.26 Å), +1.19 (1 at 4.58 Å), +1.26 (1 at 4.61 Å), +0.31 (1 at 5.76 Å), +0.07 (2 at 6.58 Å), +0.13 (2 at 6.70 Å), +0.03 (2 at 9.26 Å).", "All of one atom's couplings add up to: Pu +6.78 meV. The model fades them out between 7 and 14 Å, and each sum is of the faded ones, though the chief couplings are given whole.", "In the model this order is stable against every small turn, so no spiral, canting or other order lies lower.", "In a classical Monte Carlo (UppASD) it orders at 12 K, against 26 K in mean field. The Curie–Weiss temperature is +26 K for these classical spins.", "Magnons, by UppASD's linear spin-wave theory without anisotropy: their band is 5.0 meV wide, and the stiffness D of ħω = Dq² is 5.6 meV Å², the geometric mean of three principal values that run from 1.1 to 14. That is an exchange stiffness A of 0.06 pJ/m.", "In our tests this response put near neighbours' couplings up to about 4 meV too far in favour of the order that it started from. With couplings as weak as these, that can decide whether the order is stable, and raise its temperature and its magnons' energies and speeds.", "The remaining notes are on the crystal's structure and ground state.", "The crystal's relaxation began in space group P2_1/m with 14 atoms in the primitive cell, and didn't keep that symmetry.", "The ground state's moments on plutonium are the spins alone, without the orbital moments that spin–orbit coupling brings. The real moments on plutonium, and their order, may be quite different, or they may vanish.", "The magnetic order is undecided, since an order that lay near or below parallel spins in rougher runs has no final run on this structure."]}, "run_times": {"this_property": ["r²SCAN single point (28 atoms, 24 k-points, spin-polarised, light settings): 40 s on 16 vCPUs (AMD EPYC).", "r²SCAN single point with exchange couplings (28 atoms, 40 k-points, spin-polarised): 19 min on 32 vCPUs (Intel Xeon).", "UppASD, classical Heisenberg Monte Carlo temperature scan with the model's ground state and spin waves (4 spins and 126 couplings per cell, supercells of some thousands of spins): 19 s on 16 vCPUs (AMD EPYC).", "Together these used 10 vCPU-hours."]}}